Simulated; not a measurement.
{"property": "capture of carriers at a defect's level", "host": "bixbyite In₂O₃", "formula": "In2O3", "space_group": "Ia-3", "defect": "Te on a site of O", "symbol": "Te_O", "level": "(+2/+1)", "series": ["Capture at the levels of Te_O in bixbyite In₂O₃", "Capture at the (+2/+1) level of Te_O in bixbyite In₂O₃, alone and with a neighbouring defect", "Capture at the (+2/+1) level of defects on a site of O in bixbyite In₂O₃", "Capture at the (+2/+1) level of Te on an anion's site, in several hosts"], "method": "Every value is calculated by DFT, and not measured, in our plane-wave PAW DFT code. Each is under its method's name: the screened hybrid HSE06; DD-r²SCAN, which is r²SCAN with a share of 1/ε∞ = 0.232 of unscreened exact exchange; the middle-range hybrid HISS; or plain r²SCAN, whose gap is too narrow. The cell has 160 sites, on r²SCAN's lattice, with one mean-value k-point and smooth cutoffs centred on 510 eV (HSE06 and HISS) and 540 eV (DD-r²SCAN and r²SCAN). Each charge's start came from a search of many sites, shapes and spins in r²SCAN and HSE06. HSE06 relaxed those starts. To find two states that a downhill path joins, one charge's structure is then given the other charge and relaxed. Each method relaxed both states at those spins, and followed each along the line through the minima, with closed shells kept unpolarised. Lower electronic states were searched for at both minima's structures, and not at the other points. The points take a looser SCF tolerance than the default, which moved a test's energy by under 0.2 meV. Where the carrier leaves its orbital on the defect, the difference of the two curves is extended as a straight line. Levels have Kumagai and Oba's correction (Phys. Rev. B 89, 195205), and count from that method's own band edges. The ions beyond the cell are added, as a second vibration that a point charge displaces, to the relaxation energies, Huang–Rhys factors, light, barriers and cross-sections. Cross-sections follow Alkauskas, Yan and Van de Walle (Phys. Rev. B 90, 075202), on each method's anharmonic curves. All take HSE06's electron–phonon coupling with the bands within 26 meV of the edge, uncorrected for the cell's charge, and a point charge's Sommerfeld factor at HSE06's harmonic mean mass. That analysis is by our own code. There is no spin–orbit coupling, dispersion term, vibrational entropy or narrowing of the gap by vibrations.", "lab_check": {"result": "This kind missed most of the marks that were set before it was compared with measurements. Only its levels passed. The figures are HSE06's, mostly for Si, Ge and GaN, and no gate oxide or silicon nitride was checked.", "levels": "Passed in HSE06 and DD-r²SCAN, and missed in the other two. 55 of 57 were found, and missed by 0.13 eV on average (10% of the gap), and by up to 0.67. DD-r²SCAN's missed by 0.13, HISS's by 0.18 and r²SCAN's by 0.28. Differences within a host missed by 0.14 eV, which is 90% of their mean size, though those over 0.2 eV had the right sign in 93% of pairs. The only three in oxides (Ga₂O₃ and ZnO) were all about 0.4 eV too shallow (34 to 71% of their depth). HSE06's gaps of GaN and AlN are 8% too narrow, and the other hybrids' 5 to 16% too wide. Oxides' gaps may be further off.", "relaxation_energies": "Missed. 20 were too large by 0.17 eV on average (53% of the measured mean), as an offset and not a factor, and the other hybrids' were larger still. In GaN about 0.07 eV of that comes from how the measured ones are defined. Changes within a host were good to 28%, and those over 0.1 eV had the right sign in 96% of pairs. Ten phonon energies were 37% too low, largely as they leave out the ions beyond the cell.", "light": "Missed. All 16 energies were too low, by 0.45 eV on average (17%; DD-r²SCAN's missed by 12% and HISS's by 11%) and by up to 1.3 in ZnO, though changes over 0.2 eV within a host all had the right sign. Ten widths in GaN were within 11% on average, but their order was unreliable.", "cross_sections": "Missed badly. 30 of 44 got a value. The 16 that release under three times their relaxation energy were off by a median factor of 10, and by up to 10⁵. The other 14 were off by a median factor of about 6,000, and by up to 10¹⁰ or more, nearly all too low, as were all 7 at attractive centres.", "barriers": "Missed. The cross-sections' own had a value for only 11, which missed by 0.02 eV on average, or as much as their size. Of the 16 classical barriers on the curves, 8 were under 0.1 eV, and the rest were 0.12 to 2.3 eV. So a high barrier or a small cross-section here doesn't show that the real capture is slow."}, "known_error": "A random sample, of 69 levels of 25 defects, was repeated in HSE06 in a cell about twice as large, at one k-point. In gaps over 2 eV the levels moved by 0.3% of the gap on average, the relaxation energies by 1.5% of their mean and the barriers by 5% of theirs. In narrower gaps those were 1.3%, 7% and 27%, the last mostly in a few cases. Cross-sections typically moved under twofold, but at worst by over 10⁵ (in Ge). By the later, fuller set of those repeats, about one in nine distances between the minima, and one in seven Huang–Rhys factors, moved by 10% or more. Searching 26 crossings in all coordinates changed their barriers by about 20% of their mean, and lowered 5 by over 0.1 eV. In a small cell, VASP's HSE06 repeated 172 sums of the two relaxation energies to 0.3% of their mean in the wider gaps, and to 0.5% in the narrower. In one more it ended in another electronic state, and was 55% higher. A barrier that rests on an extended curve is rough. Searching 47 defects again, with three times the random moves, found a state that was over 0.1 eV lower at 5 of their 154 stable charges (3%), all in oxides.", "definitions": "Q is the mass-weighted distance along the straight line from the higher charge's minimum (x = 0) to the lower's (x = 1). A charge's relaxation energy is its energy at the other's structure above its own minimum. Its phonon energy is from the cell's curvature along Q about that minimum, and its Huang–Rhys factor counts the phonons in its relaxation. A barrier on the curves is the least classical energy at which the two states meet, with the carrier at its band's edge. Tunnelling or a crossing off the line can make a real activation energy far lower, and a repulsive centre's field adds to it. Marcus's is (released − λ)²/4λ, for the mean relaxation energy λ, where the two are within twofold. A capture is inverted if it releases more than the final charge's relaxation energy. Light's energies are vertical ones, between the level and that band's edge. They're given where they lie in the gap and both charges keep the carrier on the defect, and don't show that it glows. A width is at half height, for a Gaussian. It takes one vibration along the line for all those in the cell, and so is narrower than they would give wherever soft and stiff ones both take part. A cross-section is for direct capture by many phonons alone, into one final structure, and is the coefficient over √(3kT/m), with the density-of-states mass. It leaves out capture through excited or hydrogen-like states, other vibrations, Auger capture and light, so a real one can be far larger. The carrier is taken to be in its band, though many oxides trap holes by themselves. A host's atom between the sites, with an empty site beside it, has sometimes just swung aside by about 1 Å, with its bonds whole. A small v is a vacancy.", "notes_with_values_in_HSE06_unless_they_name_another_method": ["In this host HSE06 traps a hole with no defect, about 0.12 eV from its band's edge. So a defect binds one only by as much as its level is deeper than that."], "band_gap_eV": {"HSE06": 2.6, "DD-r²SCAN": 3.52, "HISS": 3.55, "r²SCAN": 1.67}, "level_above_valence_band_eV": {"HSE06": 2.31, "DD-r²SCAN": 2.74, "HISS": 2.88, "r²SCAN": 1.52}, "distance_between_the_minima_u½Å": {"HSE06": 3.63, "DD-r²SCAN": 3.74, "HISS": 3.57, "r²SCAN": 3.97}, "longest_move_of_an_atom_Å": {"HSE06": 0.2, "DD-r²SCAN": 0.21, "HISS": 0.22, "r²SCAN": 0.19}, "part_of_each_relaxation_energy_from_ions_beyond_the_cell_eV": 0.22, "states": [{"charge": 2, "net_spin_μB": 0, "structure_in_HSE06": "One Te lies 0.97 Å from a 4-fold site of O, with 1 O at 1.96 Å and 5 In at 2.59 to 3.33 Å. Of the host's other atoms, these have drawn apart: O–In from 2.14 to 3.10 Å.", "relaxation_energy_eV": {"HSE06": 1.21, "DD-r²SCAN": 1.33, "HISS": 1.42, "r²SCAN": 1.07}, "phonon_energy_meV": {"HSE06": 29, "DD-r²SCAN": 30, "HISS": 33, "r²SCAN": 25}, "Huang_Rhys_factor": {"HSE06": 38.0, "DD-r²SCAN": 40.0, "HISS": 40.0, "r²SCAN": 38.0}}, {"charge": 1, "net_spin_μB": 1, "structure_in_HSE06": "One Te lies 0.81 Å from a 4-fold site of O, with 1 O at 2.27 Å and 4 In at 2.55 to 3.05 Å. Of the host's other atoms, these have drawn apart: O–In from 2.14 to 2.95 Å.", "relaxation_is_a_rough_one_from_an_extended_curve_in": "HSE06, DD-r²SCAN, HISS and r²SCAN", "relaxation_energy_eV": {"HSE06": 1.04, "DD-r²SCAN": 1.12, "HISS": 1.18, "r²SCAN": 0.92}, "phonon_energy_meV": {"HSE06": 22, "DD-r²SCAN": 23, "HISS": 25, "r²SCAN": 19}, "Huang_Rhys_factor": {"HSE06": 40.0, "DD-r²SCAN": 42.0, "HISS": 42.0, "r²SCAN": 39.0}}], "electron_capture": {"reaction": "Te_O(+2) + e⁻ → Te_O(+1)", "centre": "attractive", "energy_released_eV": {"HSE06": 0.29, "DD-r²SCAN": 0.78, "HISS": 0.66, "r²SCAN": 0.15}, "barrier_rests_on_an_extended_curve_in": "HSE06, DD-r²SCAN, HISS and r²SCAN", "barrier_on_the_curves_eV": {"DD-r²SCAN": 0.03, "HISS": 0.07}, "Marcus's_barrier_eV": {"HSE06": 0.15, "DD-r²SCAN": 0.04, "HISS": 0.08, "r²SCAN": 0.18}, "absorbed_light_that_frees_the_carrier_eV": {"HSE06": 1.51, "DD-r²SCAN": 2.11, "HISS": 2.09, "r²SCAN": 1.21}, "doubts_on_the_cross_section": "An attractive centre often captures much faster through its hydrogen-like states.", "direct_multiphonon_cross_section_at_300_K_cm²": {"HSE06": 1.6e-17, "DD-r²SCAN": 2.1e-15, "HISS": 4.5e-16, "r²SCAN": 5e-18}, "its_range_among_the_hybrids_in_decades": 2.1, "in_HSE06": {"coupling_eV_per_u½Å": 0.0052, "coupling_taken_at": "Te_O(+1)", "Sommerfeld_factor_at_300_K": 14.0, "coefficient_at_300_K_cm³_per_s": 3.9e-10, "cross_section_cm²": {"150 K": 9.8e-19, "450 K": 4.5e-17}, "its_activation_energy_near_300_K_eV": 0.08}}, "hole_capture": {"reaction": "Te_O(+1) + h⁺ → Te_O(+2)", "centre": "repulsive", "energy_released_eV": {"HSE06": 2.31, "DD-r²SCAN": 2.74, "HISS": 2.88, "r²SCAN": 1.52}, "barrier_on_the_curves_eV": {"r²SCAN": 0.06}, "Marcus's_barrier_eV": {"HSE06": 0.31, "DD-r²SCAN": 0.47, "HISS": 0.48, "r²SCAN": 0.07}, "emitted_light_eV": {"HSE06": 1.1, "DD-r²SCAN": 1.41, "HISS": 1.46, "r²SCAN": 0.45}, "its_width_at_0_K_eV": {"HSE06": 0.45, "DD-r²SCAN": 0.47, "HISS": 0.5}, "doubts_on_the_cross_section": "A point charge overstates the repulsion of so heavy or weakly screened a carrier.", "direct_multiphonon_cross_section_at_300_K_cm²": {"HSE06": "under 1e-24", "DD-r²SCAN": "under 1e-24", "HISS": "under 1e-24", "r²SCAN": 4.2e-23}, "in_HSE06": {"coupling_eV_per_u½Å": 0.0041, "coupling_taken_at": "Te_O(+1)", "Sommerfeld_factor_at_300_K": 3.1e-06}}, "agreement_between_methods": {"the_level_lies": {"in the gap's upper half": "HSE06, DD-r²SCAN, HISS and r²SCAN"}, "the_lower_barrier_on_the_curves_is": {"the electron's": "HSE06, DD-r²SCAN and HISS", "the hole's": "r²SCAN"}, "the_electron's_capture_is": {"not inverted": "HSE06, DD-r²SCAN, HISS and r²SCAN"}, "the_hole's_capture_is": {"inverted": "HSE06, DD-r²SCAN, HISS and r²SCAN"}, "range_of_λ_among_the_hybrids_as_percent_of_its_mean": 14}, "atoms_in_HSE06": {"orbital_that_takes_the_carrier": "By Löwdin's projections at x = 0.5 and one k-point, which can make like atoms differ, it has 34% on Te1 (mostly p), 19% on O1 (mostly p) and 8% on In4 (mostly p), and 4% on the half of the atoms that is furthest from the defect.", "bonds_and_near_distances_that_change_most_Å_from_+2_to_+1": ["O1–Te1 1.957 → 2.265", "In4–Te1 3.277 → 3.054", "In5–O1 2.432 → 2.217", "In3–Te1 2.799 → 2.710", "In6–O3 2.293 → 2.214", "O2–In4 2.217 → 2.283"], "columns": "atom | place at x = 0, in Å from the defect's middle | move to x = 1, in Å | moments at x = 0 and 1, in μB | Bader charges likewise", "nearest_atoms": ["Te1 | 0.00 0.00 0.00 | -0.05 0.15 -0.05 | 0.00 0.35 | 0.22 -0.23", "O1 | 1.38 -1.37 -0.20 | 0.11 -0.14 0.11 | 0.00 0.26 | -1.23 -1.22", "In1 | 0.44 -0.28 2.54 | 0.02 -0.03 -0.14 | 0.00 0.02 | 1.75 1.73", "In2 | -2.30 -0.12 -1.56 | -0.02 0.02 0.02 | 0.00 0.01 | 1.87 1.85", "In3 | 0.49 2.34 -1.46 | -0.01 0.05 -0.03 | 0.00 0.02 | 1.85 1.84", "In4 | -1.85 2.35 1.33 | 0.05 -0.08 -0.05 | 0.00 0.08 | 1.91 1.85", "O2 | -1.12 1.03 2.95 | 0.05 -0.05 0.07 | 0.00 0.02 | -1.29 -1.30", "O3 | -3.10 1.21 0.08 | -0.12 0.03 -0.01 | 0.00 0.06 | -1.30 -1.30", "In5 | 2.65 -2.87 1.24 | 0.00 0.00 -0.02 | 0.00 0.01 | 1.98 1.98", "In6 | -4.61 2.26 -1.30 | -0.02 0.00 0.00 | 0.00 0.00 | 1.98 1.98"]}, "curves_in_HSE06": {"columns": "x | Q in u½Å | the cell's energy in eV above its own minimum, of Te_O(+2) | of Te_O(+1). Brackets mark a point that the curve leaves out, as one charge's electrons are changing their state there or before it, and a dash one that wasn't obtained.", "points": ["-1.19 | -4.31 | 2.637 | (3.123)", "-0.92 | -3.32 | 1.434 | (1.925)", "-0.64 | -2.31 | 0.633 | (1.129)", "-0.35 | -1.26 | 0.173 | (0.673)", "0.00 | 0.00 | 0.000 | (0.493)", "0.25 | 0.91 | 0.075 | (0.413)", "0.50 | 1.81 | 0.281 | 0.195", "0.75 | 2.72 | 0.593 | 0.049", "1.00 | 3.63 | 0.991 | 0.000", "1.42 | 5.16 | 1.818 | 0.143", "1.86 | 6.76 | 2.838 | 0.607", "2.30 | 8.35 | 3.983 | 1.414", "2.74 | 9.95 | (5.313) | 2.624"]}, "host_crystal": {"primitive_cell_Å": ["5.0785 5.0785 5.0785", "5.0785 -5.0785 -5.0785", "-5.0785 5.0785 -5.0785"], "supercell_matrix": [[-1, 1, 0], [-1, -1, -2], [-1, -2, -1]], "nearest_image_Å": 14.4, "means_over_directions_in_r²SCAN": {"optical_permittivity": 4.31, "static_permittivity": 10.5, "mean_longitudinal_optical_phonon_meV": 70}, "masses_of_one_band_and_valley_in_HSE06": {"electron": {"density_of_states": 0.22, "harmonic_mean": 0.22}, "hole": {"density_of_states": 5.0, "harmonic_mean": 4.4}}}, "notes_on_the_results": {"notes_with_values_in_HSE06_unless_they_name_another_method": ["Te_O(+1) is never the lowest charge (a negative U), by at least 0.12 eV: +2 and 0 are equal at 2.19 eV from the valence band's edge."]}, "run_times": ["HSE06 relaxation and search for lower electronic states in our DFT code, 3 runs (160 atoms): 22 to 47 s each on one H100.", "HSE06 in our DFT code: both charges' relaxations, the points of both curves, and the searches for lower electronic states (160 atoms): 207 s on one H100.", "HSE06 relaxation of the perfect supercell, and band edges in the primitive cell, in our DFT code (160 atoms): 18 s on one H200.", "HSE06 electron–phonon couplings with the band edges in our DFT code (160 atoms): 171 s on one H100.", "DD-r²SCAN in our DFT code: both charges' relaxations, the points of both curves, and the searches for lower electronic states (160 atoms): 295 s on one H100.", "DD-r²SCAN relaxation of the perfect supercell, and band edges in the primitive cell, in our DFT code (160 atoms): 17 s on one H100.", "HISS in our DFT code: both charges' relaxations, the points of both curves, and the searches for lower electronic states (160 atoms): 252 s on one H100.", "HISS relaxation of the perfect supercell, and band edges in the primitive cell, in our DFT code (160 atoms): 38 s on one H200.", "r²SCAN in our DFT code: both charges' relaxations, the points of both curves, and the searches for lower electronic states (160 atoms): 1,034 s on 32 vCPUs (AMD EPYC 9755).", "r²SCAN relaxation of the perfect supercell, and band edges in the primitive cell, in our DFT code (160 atoms): 28 s on 32 vCPUs (AMD EPYC)."]}